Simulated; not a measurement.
{"conductor": "TaN (WC type)", "space_group": "P-6m2 (187)", "shape": "a free-standing (11-20) film", "atoms_in_the_bare_cut's_repeat": "Ta8N8", "nominal_thickness_nm_at_r²SCAN's_lattice": 1.17, "series": ["The (11-20) films of TaN (WC type)", "Conductors' bare films of about 1.15 nm in thickness"], "about": "The ballistic conductance counts the channels that are open along the current, with the atoms at rest. It's the most that this perfect periodic structure could pass, with ideal contacts, and isn't a resistivity: a real line conducts far less once it's longer than a mean free path, and roughness can scatter its surface's states most.", "method": "Plane-wave PAW DFT in VASP, in r²SCAN, PBEsol and RPBE, at 450 eV, with the datasets N and Ta_pv, about 15 Å of vacuum and no dipole correction. The structure is r²SCAN's, and in PBEsol and RPBE it's scaled evenly to that method's own bulk volume, without being relaxed again. The self-consistent run, which gives the work function, has a Gaussian smearing of 0.06 eV, and k-points that span 60 Å or more. In its fixed potential we took the bands and their slopes at 240 k-points in r²SCAN. Our own script then continued each level linearly across its cell of that mesh, found the chemical potential at 300 K, and averaged the number of open channels over the electrons' energies. The bulk's values are calculated likewise, along the same direction. The nominal thickness is that of a layer that holds the conductor's atoms at the bulk's mean volume for an atom. The excess energy is at 0 K, over as much of the bulk crystal as its atoms make. 1 fΩ m² is 10⁻¹⁵ Ω m², and one quantum is 77.5 µS.", "structure_found_by": "It's a flat cut through the crystal. It keeps r²SCAN's bulk lattice along its plane, in the shortest repeat. PBEsol relaxed all its atoms, both as cut and from a shaken start with no symmetry. The shaken one ended no lower, to within 6 meV, so r²SCAN then relaxed the other. Longer repeats and other packings weren't searched, so it needn't be the lowest form, and a real film might reconstruct or break up. r²SCAN's relaxation has 0.1 eV of smearing, and k-points that span 40 Å or more. With those it also tried a start with parallel moments and one with mixed signs. The cell is 0.163 eV lower with moments, so it was relaxed again with them. r²SCAN's final run at that structure had a largest moment of 0.32 μB and a conductance along [0001] of 0.315 per fΩ m². It started from the relaxation's moments on the atoms, which needn't restart the relaxation's state. Another start ended 9 meV lower, with a largest moment of 0.46 μB and a conductance along [0001] of 0.369 per fΩ m². We then relaxed it once more, from that other start, with the final run's settings, and with each stage taking the last one's density. It then lay 9 meV below the first of those two states. The results are all at this last structure, where the other methods start from its moments, and take a start from larger ones only if it ends over 3 meV lower. Another magnetic order may be lower still.", "tests": "Our sums gave free electrons' exact conductance within 1% in one, two and three dimensions, but they can miscount at a node or a small gap, usually upwards, unless the mesh there is very fine. Several metals' bulk conductances are within about 1% of those that a second code, our DFT code, gave by another method, and CoSi's and CuAl2's within 3%. A finer mesh moved most tested bulks' by at most about 1%. In seven films, of Cu, Ru, Mo, NiAl, MoP, CoSi and NbAs, a cutoff of 600 eV, 5 Å more vacuum, denser k-points or a finer mesh for the bands moved r²SCAN's conductance by at most 1.1%, its excess energy by 0.4% and its work function by 0.03 eV (0.7%). ", "lab_check": "The conductance hasn't been checked against measurements. The work functions missed our check, on 24 clean faces of ten elements, in films of 1.5 nm or more, against Derry, Kern and Worth's recommended values (as arXiv:1902.07811 quotes them). On average r²SCAN's were 0.28 eV (5.9%) off, PBEsol's 0.20 eV (4.2%) and RPBE's 0.41 eV (8.7%), mostly too low, where our mark was 5%. Their changes between faces were 38 to 43% off, against a mark of 35%, though about 89% had the right sign.", "doubts": ["Some of these results are doubtful; see the notes after them."], "results": {"r²SCAN": {"ballistic_conductance_along": {"[0001]": {"in_quanta_of_2e2_over_h_per_nm_of_width": 5.61, "per_area_of_the_cross_section_per_fOhm_m2": 0.37, "the_bulk's_per_fOhm_m2": 0.0236, "over_the_bulk's": 15.7, "quanta_with_the_chemical_potential_shifted_by_eV": {"-0.2": 5.12, "-0.1": 5.65, "+0.1": 5.8, "+0.2": 4.86}, "percent_in_the_up_spin": 54, "conductivity_over_the_bulk's_if_all_states_had_one_lifetime": 15.2}, "[1-100]": {"in_quanta_of_2e2_over_h_per_nm_of_width": 2.36, "per_area_of_the_cross_section_per_fOhm_m2": 0.156, "the_bulk's_per_fOhm_m2": 0.0358, "over_the_bulk's": 4.36, "quanta_with_the_chemical_potential_shifted_by_eV": {"-0.2": 3.37, "-0.1": 3.03, "+0.1": 2.24, "+0.2": 2.01}, "percent_in_the_up_spin": 53, "conductivity_over_the_bulk's_if_all_states_had_one_lifetime": 2.11}}, "density_of_states_at_the_chemical_potential_per_eV_and_atom_of_the_conductor": 0.254, "the_bulk's_density_of_states": 0.0277, "work_function_eV": 4.25, "excess_energy_eV_per_atom": 0.386, "excess_energy_per_nominal_surface_J_m2": 3.37, "moments_in_the_atoms'_spheres_muB": {"least": 0.0, "most": 0.46, "sum": 1.12}}, "PBEsol": {"lengths_scaled_by": 0.9952, "ballistic_conductance_along": {"[0001]": {"in_quanta_of_2e2_over_h_per_nm_of_width": 7.28, "per_area_of_the_cross_section_per_fOhm_m2": 0.482, "the_bulk's_per_fOhm_m2": 0.032, "over_the_bulk's": 15.1, "quanta_with_the_chemical_potential_shifted_by_eV": {"-0.2": 7.02, "-0.1": 7.06, "+0.1": 7.54, "+0.2": 7.39}, "percent_in_the_up_spin": 56, "conductivity_over_the_bulk's_if_all_states_had_one_lifetime": 14.7}, "[1-100]": {"in_quanta_of_2e2_over_h_per_nm_of_width": 4.28, "per_area_of_the_cross_section_per_fOhm_m2": 0.284, "the_bulk's_per_fOhm_m2": 0.0464, "over_the_bulk's": 6.12, "quanta_with_the_chemical_potential_shifted_by_eV": {"-0.2": 4.29, "-0.1": 4.25, "+0.1": 4.23, "+0.2": 4.15}, "percent_in_the_up_spin": 58, "conductivity_over_the_bulk's_if_all_states_had_one_lifetime": 3.49}}, "density_of_states_at_the_chemical_potential_per_eV_and_atom_of_the_conductor": 0.358, "the_bulk's_density_of_states": 0.0345, "work_function_eV": 4.45, "excess_energy_eV_per_atom": 0.394, "excess_energy_per_nominal_surface_J_m2": 3.47, "moments_in_the_atoms'_spheres_muB": {"least": 0.0, "most": 0.17, "sum": 0.38}}, "RPBE": {"lengths_scaled_by": 1.0087, "ballistic_conductance_along": {"[0001]": {"in_quanta_of_2e2_over_h_per_nm_of_width": 5.94, "per_area_of_the_cross_section_per_fOhm_m2": 0.388, "the_bulk's_per_fOhm_m2": 0.028, "over_the_bulk's": 13.9, "quanta_with_the_chemical_potential_shifted_by_eV": {"-0.2": 6.1, "-0.1": 6.05, "+0.1": 4.94, "+0.2": 5.76}, "percent_in_the_up_spin": 58, "conductivity_over_the_bulk's_if_all_states_had_one_lifetime": 13.1}, "[1-100]": {"in_quanta_of_2e2_over_h_per_nm_of_width": 2.37, "per_area_of_the_cross_section_per_fOhm_m2": 0.155, "the_bulk's_per_fOhm_m2": 0.0413, "over_the_bulk's": 3.75, "quanta_with_the_chemical_potential_shifted_by_eV": {"-0.2": 3.89, "-0.1": 3.03, "+0.1": 2.01, "+0.2": 2.75}, "percent_in_the_up_spin": 57, "conductivity_over_the_bulk's_if_all_states_had_one_lifetime": 1.79}}, "density_of_states_at_the_chemical_potential_per_eV_and_atom_of_the_conductor": 0.296, "the_bulk's_density_of_states": 0.034, "work_function_eV": 4.15, "excess_energy_eV_per_atom": 0.33, "excess_energy_per_nominal_surface_J_m2": 2.83, "moments_in_the_atoms'_spheres_muB": {"least": 0.0, "most": 0.34, "sum": 0.82}}, "PBEsol+SOC": {"no_result": "It's magnetic in PBEsol, and we added spin–orbit coupling only where there are no moments."}}, "agreement_on_the_conductance_per_area": {"[0001]": {"range_across_methods_as_percent_of_their_mean": 27, "it_is": "above the bulk's in every method"}, "[1-100]": {"range_across_methods_as_percent_of_their_mean": 65, "it_is": "above the bulk's in every method"}}, "inside_the_film": {"about": "In r²SCAN. The shares of the conductance along [0001] weigh each state by its projections on the atoms' spheres, which favour d orbitals.", "layers": 8, "spacings_of_the_top_layers_in_the_bulk_and_here_A": [[1.469, 1.339], [1.469, 1.495], [1.469, 1.466]], "percent_of_the_conductance_by_layer_from_the_top": [["TaN", 27.7], ["TaN", 13.1], ["TaN", 5.4], ["TaN", 3.8], ["TaN", 3.7], ["TaN", 5.4], ["TaN", 13.1], ["TaN", 27.7]]}, "structure_in_r²SCAN": {"repeat_A": [[2.8862, 0.0, 0.0], [0.0, 5.0874, 0.0]], "currents'_directions": {"[0001]": [1.0, 0.0, 0.0], "[1-100]": [0.0, 1.0, 0.0]}, "atoms_A": [["N", 1.443, 0.959, 7.642], ["Ta", 0.0, 2.437, 7.585], ["N", 1.443, 3.406, 8.966], ["Ta", 0.0, 0.005, 8.938], ["N", 1.443, 0.833, 10.447], ["Ta", 0.0, 2.544, 10.446], ["N", 1.443, 3.39, 11.917], ["Ta", 0.0, -0.007, 11.909], ["N", 1.443, 0.847, 13.383], ["Ta", 0.0, 2.537, 13.391], ["N", 1.443, 3.376, 14.853], ["Ta", 0.0, 0.0, 14.854], ["N", 1.443, 0.862, 16.334], ["Ta", 0.0, 2.549, 16.362], ["N", 1.443, 3.502, 17.658], ["Ta", 0.0, -0.107, 17.715]], "their_moments_muB": [0.0, 0.46, 0.0, 0.08, 0.0, 0.01, 0.0, 0.01, 0.0, 0.01, 0.0, 0.01, 0.0, 0.08, 0.0, 0.46]}, "notes_on_the_results": {"doubts": ["It has moments in r²SCAN, unlike the bulk in these runs. r²SCAN tends to overestimate a metal's moments, so they may be too large or spurious.", "The methods differ by over half on the largest moment, which is part of their spread.", "In r²SCAN two starts ended in different states of the spins, and this is the lowest that we found."]}, "run_times": ["r²SCAN relaxation of a bulk crystal, in VASP, 2 runs (2 atoms): 12 to 44 s each on 16 vCPUs (AMD EPYC, Intel Xeon).", "r²SCAN bands of a bulk crystal, in VASP (2 atoms): 494 s on 16 vCPUs (AMD EPYC).", "PBEsol relaxation of a bulk crystal, in VASP, 2 runs (2 atoms): 13 to 15 s each on 16 vCPUs (Intel Xeon).", "PBEsol bands of a bulk crystal, in VASP (2 atoms): 133 s on 16 vCPUs (Intel Xeon).", "RPBE relaxation of a bulk crystal, in VASP, 2 runs (2 atoms): 20 to 30 s each on 16 vCPUs (AMD EPYC).", "RPBE bands of a bulk crystal, in VASP (2 atoms): 160 s on 16 vCPUs (AMD EPYC).", "PBEsol bands with spin–orbit coupling of a bulk crystal, in VASP (2 atoms): 772 s on 16 vCPUs (AMD EPYC).", "PBEsol relaxation of a film, in VASP, 2 runs (16 atoms): 406 to 921 s each on 16 vCPUs (AMD EPYC, Intel Xeon).", "r²SCAN relaxation of a film, in VASP, 2 runs (16 atoms): 634 to 1,965 s each on 16 vCPUs (AMD EPYC).", "r²SCAN single point of a film, in VASP, 3 runs (16 atoms): 727 to 1,514 s each on 16 vCPUs (AMD EPYC, Intel Xeon).", "r²SCAN bands of a film, in VASP, 2 runs (16 atoms): 6,639 to 9,043 s each on 16 vCPUs (AMD EPYC, Intel Xeon).", "r²SCAN single point of a bulk crystal, in VASP (2 atoms): 107 s on 16 vCPUs (AMD EPYC).", "PBEsol bands of a film, in VASP, 2 runs (16 atoms): 2,176 to 2,902 s each on 16 vCPUs (Intel Xeon).", "PBEsol single point of a film, in VASP, 2 runs (16 atoms): 721 to 1,075 s each on 16 vCPUs (AMD EPYC, Intel Xeon).", "PBEsol single point of a bulk crystal, in VASP (2 atoms): 25 s on 16 vCPUs (Intel Xeon).", "RPBE bands of a film, in VASP, 2 runs (16 atoms): 5,477 to 8,634 s each on 16 vCPUs (AMD EPYC, Intel Xeon).", "RPBE single point of a film, in VASP, 2 runs (16 atoms): 417 to 785 s each on 16 vCPUs (Intel Xeon).", "RPBE single point of a bulk crystal, in VASP (2 atoms): 40 s on 16 vCPUs (Intel Xeon).", "r²SCAN relaxation and then bands of a film, in VASP (16 atoms): 7,968 s on 16 vCPUs (Intel Xeon)."]}